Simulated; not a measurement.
{"formula": "Hf3ZrCo4", "space_group": "R-3m", "property": "magnetic ground state among collinear orders", "method": {"name": "r²SCAN", "program": "dft", "known_error": "On metals of V to Ni other than oxides and halides in our tests, it told rightly whether a magnet has a net moment or is an antiferromagnet in 82 of 96, made strong magnets' net moments 14% too large on average, and gave moments to 13 of 22 that have no magnetic order. Its competing phases and elements may have used any of our builds. Put on one zero, their energies agreed within 0.13 meV per atom in nine of ten, but about one magnetic run in fifty ended in another state."}, "notes": ["The moments are spins alone, and a site's is that within a sphere whose radius is about 0.4 of its atom's shortest bond.", "A label such as Hf1 counts that element's sites, in the structure's order.", "The values with spin–orbit coupling rest on a further run, with no atom moved and the spins started along c. All the others leave it out.", "The polarisation is averaged over about 0.1 eV.", "Moments that are too large can reverse the polarisation's sign, as they do in iron.", "r²SCAN puts the magnetic metals Cr, Fe and Co too low in energy beside many of their compounds, so one that has been made can seem unstable, most of all where that element is among its competing phases.", "In our tests r²SCAN made most magnetic metals' net moments too large, a few by over half. A weak moment can be several times too large, and even a large one may not be real."], "caution": "Some of these results are doubtful; see the notes after them.", "structure": {"cell": {"a": 4.493, "c": 22.047}, "sites": [["Hf", "3a", 0, 0, 0], ["Hf", "6c", 0, 0, 0.2506], ["Zr", "3b", 0, 0, 0.5], ["Co", "6c", 0, 0, 0.1243], ["Co", "6c", 0, 0, 0.3744]], "relaxed_in": "r²SCAN", "starting_structure": "a calculated one from the Alexandria database"}, "values": {"magnetic_order": "ferromagnetic", "kind_of_order_is_decided_in_this_method": true, "net_moment_μB_per_formula_unit": 3.88, "magnetisation_T": 0.35, "site_moments_μB": {"Hf1": -0.19, "Hf2": -0.19, "Zr": -0.2, "Co1": 1.46, "Co2": 1.44}, "spin_polarisation_at_fermi_level_percent": 57, "with_spin_orbit": {"sizes_of_spin_moments_μB": {"Hf": 0.18, "Zr": 0.19, "Co": 1.45}, "net_spin_moment_μB_per_formula_unit": 3.92}, "without_it_on_the_same_k_points": {"sizes_of_spin_moments_μB": {"Hf": 0.18, "Zr": 0.19, "Co": 1.45}, "net_spin_moment_μB_per_formula_unit": 3.93}, "list_of_orders": [{"order": "parallel spins", "energy_meV_per_magnetic_atom": 0}, {"order": "spins opposed in none of the Co2–Co2 pairs at 3.16 Å and all of the Co1–Co1 pairs at 3.20 Å", "energy_meV_per_magnetic_atom": 67}, {"order": "spins opposed in all of the Co2–Co2 pairs at 3.16 Å and none of the Co1–Co1 pairs at 3.20 Å", "energy_meV_per_magnetic_atom": 67}]}, "ground_state": {"method": "r²SCAN", "program": "dft", "energy_above_hull_meV_per_atom": 2}, "notes_on_the_results": {"notes": ["By their coarse meshes of k-points, the list's energies can be several meV off.", "This is the lowest state found from 17 collinear starts. The list's distances and energies, per Co, are from rougher runs with fewer k-points, on the structure relaxed from parallel spins. With the two compared states relaxed and with the full k-points, the best other state of short period (spins opposed in 1/3 of the Co2–Co2 pairs at 3.16 Å and 1/3 of Co1–Co1 at 3.20 Å) lies 97 meV per Co higher. An order that turns over less often, as with two layers up and two down, or unevenly, as with one spin in four, lies closer to parallel spins, at +67 meV per Co in the rougher runs, but isn't counted as the best other state. The list leaves out further states, from +96 up."]}}